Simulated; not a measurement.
{"formula": "Y2ScGa", "space_group": "P4/mmm", "property": "altermagnetism and spin splitting", "method": {"name": "r²SCAN", "program": "dft", "known_error": "Its classing of a given order agreed with a second analysis for all 137 antiferromagnets in our tests, so it is as sure as the calculated order and structure."}, "notes": ["The remaining notes are on the crystal's structure and ground state.", "r²SCAN can give a metal moments that are too large, or that the real one lacks, and can choose the wrong order."], "values": {"is_altermagnet": false, "largest_spin_moment_within_a_sphere_μB": 0.83}, "structure": {"cell": {"a": 3.551, "c": 8.355}, "sites": [["Y", "2g", 0, 0, 0.2843], ["Sc", "1c", 0.5, 0.5, 0], ["Ga", "1d", 0.5, 0.5, 0.5]], "relaxed_in": "r²SCAN", "starting_structure": "a calculated one from the Alexandria database"}, "ground_state": {"method": "r²SCAN", "program": "dft", "energy_above_hull_meV_per_atom": 122, "magnetic_order": "antiferromagnetic"}, "notes_on_the_results": {"notes": ["In the calculated order, spins are parallel out to 7.94 Å, and opposed in all of the Sc–Sc pairs at 8.36 Å and in all at 9.08 Å. The real crystal's pattern can be another.", "It isn't an altermagnet, since a translation takes one spin's atoms to the other's, which makes the two spins' bands the same at every k-point. None of the orders that were searched is one."]}}